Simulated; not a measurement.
{"formula": "MgIn2F4", "space_group": "C2/c", "property": "large polarons", "method": {"name": "r²SCAN, by Fröhlich's model and Feynman's solution of it, from the band masses, the Born charges and the vibrations at Γ", "program": "dft", "known_error": "In our tests on six simple semiconductors and halides, the electrons' coupling lay within 20% of the value that follows from measurements in five (listed by Devreese, arXiv:cond-mat/0004497) and was half of it in CuCl (whose measured phonon we took from memory), and holes, edges of d or f bands and compounds of Pb, Bi or Po weren't tested."}, "notes": ["Spin–orbit coupling is left out. Where an edge is made of the levels of In, other than s levels, it can change that carrier's mass severalfold, and the other values change with the mass.", "Masses are in electron masses, at the polar phonons' energy from each band edge, and α is the Fröhlich coupling. The model leaves out short-range forces, which can trap a carrier whatever its α.", "Here k is in the reciprocal vectors of the cell that is given.", "The remaining notes are on the crystal's structure and ground state.", "The gap of a halide in r²SCAN is typically 25 to 35% too narrow, by our tests."], "structure": {"cell": {"a": 10.373, "b": 8.504, "c": 5.287, "beta": 93.5}, "sites": [["Mg", "4e", 0, 0.0866, 0.25], ["In", "8f", 0.1584, 0.3557, 0.7373], ["F", "8f", 0.0975, 0.0869, 0.5864], ["F", "8f", 0.1333, 0.2325, 0.1263]], "relaxed_in": "r²SCAN", "starting_structure": "a calculated one from the Alexandria database"}, "values": {"electron_frohlich_coupling": 2.92, "electron_polaron_binding_meV": 101, "electron_polaron_mass_m_e": 1.3, "hole_frohlich_coupling": 3.38, "hole_polaron_binding_meV": 120, "hole_polaron_mass_m_e": 1.8, "mean_longitudinal_polar_phonon_meV": 33}, "ground_state": {"method": "r²SCAN", "program": "dft", "energy_above_hull_meV_per_atom": 63, "magnetic_order": "none"}, "notes_on_the_results": {"notes": ["ε∞ is 4.50 and ε₀ is 16.1, and 1/ε∞ − 1/ε₀, as a mean over directions, is 0.161. The longitudinal polar modes that screen most lie between 16 and 59 meV. One mean stands for them only roughly.", "Electrons, at a point near k = (0.03, 0.57, −0.31): the conductivity mass is 0.66, and α uses ⟨√m⟩² = 0.74. Summed over the polar modes, α is 2.92, and with a mean phonon of 33 meV the length √(ħ/2mω) is 12.4 Å. The polaron is bound by 101 meV, and its mass is 1.3. Another valley at the zone-boundary point k = (1, 0, 0), 0.07 eV further from the gap, is left out.", "Holes, at the zone-boundary point k = (1, 0, 0): the conductivity mass is 0.67, and α uses ⟨√m⟩² = 0.93. Summed over the polar modes, α is 3.38, and with a mean phonon of 34 meV the length √(ħ/2mω) is 11.0 Å. The polaron is bound by 120 meV, and its mass is 1.8. With the band's anisotropy, the coupling adds to the polaron's mass, to first order, as α = 4.52 would in a round band. By direction and band, the masses run from about 0.27 to 2.9 or more, so one mass stands for them only roughly.", "Each band within 0.12 eV of an edge is calculated out to 0.4 Å⁻¹ from it, and interpolated smoothly between the calculated directions. The conductivity mass is from the carriers' mean squared speed in those bands, by Boltzmann's weights. Their kT is set to two fifths of the phonons' energy, so that a parabolic band's current would be carried at that energy.", "For the coupling and the range of masses, a band is taken as a parabola in each direction, which understates α and the polaron's mass where it flattens further out. Where it doesn't reach the phonons' energy, the parabola is fitted where it comes nearest to that, and is rough. In the coupling, a split-off band counts by its Boltzmann factor at 300 K, or is left out if it's over 0.04 eV away and flat in some direction. A polaron's mass is the conductivity mass times the factor that Feynman's whole solution gives for the ellipsoid that best fits its band.", "The remaining notes are on the crystal's structure and ground state.", "The crystal's relaxation began in space group P-1 with 14 atoms in the primitive cell, and ended within 0.03 Å of the higher symmetry of space group C2/c."]}, "run_times": {"this_property": ["r²SCAN DFPT Γ-point phonons, permittivity and Born charges with their ground state (14 atoms, 64 k-points, further k-points of its own for the field's response): 2.2 min on 16 vCPUs (Intel Xeon).", "r²SCAN single point with band energies, 2 runs (14 atoms, 48 k-points): 12 s (bands at 189 k-points) and 25 s (bands at 393 k-points) on 16 vCPUs (Intel Xeon).", "r²SCAN single point with band energies, 3 runs (14 atoms, 48 k-points): from 11 s (bands at 7 k-points) to 20 s (bands at 22 k-points) on 4 vCPUs (Intel Xeon), summing to 50 s.", "Together these used 49 vCPU-minutes."]}}